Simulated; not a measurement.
{"formula": "Zr4MnCu", "space_group": "P4/mcc", "property": "orbital make-up of the electronic states", "method": {"name": "r²SCAN, with Löwdin's projections of the states", "program": "our DFT code", "known_error": "In our tests on 61 crystals, our DFT code and VASP agreed within 0.05 eV on a centre and 1 point on a share nine times in ten, but another choice of orbitals often changes a share by 10 to 60% of itself, and typically moves a centre by 0.1 eV, or by 0.3 for an early metal's d and 0.7 for a metal's p."}, "notes": ["Our DFT code projects the states on free atoms' orbitals, made orthogonal by Löwdin's method, and our own script averages over energy, so counts and shares are approximate.", "A shell's centre is the mean energy of the middle 80% of its filled states, over all its element's atoms, and its marks are the means around their 10% and 90% points. Its count includes its share of the bonds, so a formally empty shell has one too.", "Energies are from the Fermi level, and states are counted down to −12 eV, or −17 for Zr 4d. A shell may have gaps between its marks, so its centre is a mean and needn't be a level. Weight in a distant band can pull a mark far out, and the centre too.", "Densities of states are of both spins, and are converged to about 5%, except beside narrow peaks and in dips. Those at the Fermi level are averaged over about 0.1 eV, so beside a steep edge they take in its tail.", "The rest of the states lies in shells that aren't named, such as most elements' outer s, or in no orbital, as between the atoms. Most metals' empty p shells aren't projected on, so their neighbours' counts and shares take in part of that weight.", "The remaining notes are on the crystal's structure and ground state.", "r²SCAN can give a metal moments that are too large, or that the real one lacks, and can choose the wrong order."], "structure": {"cell": {"a": 6.725, "c": 5.167}, "sites": [["Zr", "8m", 0.1601, 0.3414, 0], ["Mn", "2a", 0, 0, 0.25], ["Cu", "2c", 0.5, 0.5, 0.25]], "relaxed_in": "r²SCAN", "starting_structure": "a calculated one from the Alexandria database"}, "values": {"filled_shells": {"Zr 4d": {"electrons_per_atom": 3.2, "centre_eV": -1.36, "lower_mark_eV": -3.6, "upper_mark_eV": -0.2}, "Mn 3d": {"electrons_per_atom": 5.7, "centre_eV": -2.56, "lower_mark_eV": -3.4, "upper_mark_eV": -0.7}, "Cu 3d": {"electrons_per_atom": 9.6, "centre_eV": -3.59, "lower_mark_eV": -4.1, "upper_mark_eV": -2.7}}, "states_at_the_fermi_level_per_eV_per_atom": 1.18, "mean_states_per_eV_per_atom_in_ranges_from_the_fermi_level": {"−1.5 to 0 eV": 1.23, "−0.3 to 0 eV": 1.2, "0 to 0.3 eV": 1.0, "0 to 1.5 eV": 1.04}, "shares_at_the_fermi_level_percent": {"Zr 4d": 74, "Mn 3d": 7, "Cu 3d": 2, "the rest": 17}, "states_at_the_fermi_level_per_eV_per_atom_of_its_element": {"Zr 4d": 1.3, "Mn 3d": 0.48, "Cu 3d": 0.14}}, "ground_state": {"method": "r²SCAN", "program": "our DFT code", "energy_above_hull_meV_per_atom": 53, "magnetic_order": "antiferromagnetic"}, "notes_on_the_results": {"notes": ["Within 1.5 eV of the Fermi level the density of states, per eV and atom and averaged over about 0.1 eV, is highest (1.65) at −0.90 eV. It stays above half of that from −1.23 to +1.38 eV. Within 1.5 eV of the Fermi level it is lowest (0.61) at the lower end of that range."]}, "run_times": {"this_property": ["Our DFT code, r²SCAN single point with density of states (24 atoms, 112 k-points, 637-point k-mesh for the density of states, spin-polarised): 91 s on 16 vCPUs (AMD EPYC)."]}}